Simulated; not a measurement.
{"formula": "Cu2Al2TeSe3", "space_group": "C2", "property": "point defect", "of": {"defect": "Te on Se's site", "site": ["Se", "4c", 0.25, 0.2647, 0.746]}, "method": {"name": "r²SCAN supercell at one k-point, searched from several starting structures in PBEsol, corrected for its size, and set against HSE06's band edges", "program": "VASP 6.6.1, with our DFT code for the band edges and the permittivity, and pydefect 0.10.1 for the correction", "known_error": "This sort of defect wasn't checked systematically, but donors' levels deeper than 0.1 eV were 0.4 eV from measured ones on average, and anion vacancies' 0.6 eV; formation energies were 0.5 eV off for Schottky and Frenkel pairs, nearly all in halides, and a like calculation of neutral oxygen vacancies was 0.8 eV off."}, "notes": ["An electron that might trap itself beside it wasn't sought. Only the nearest neighbours are listed, so longer bonds may be left out.", "The remaining notes are on the crystal's structure and ground state.", "r²SCAN puts Cu's and Ag's filled d levels too high, so such a compound's gap is typically 0.6 to 1.1 eV too narrow, and can close."], "values": {"host_band_gap_eV": 2.09, "stable_charges": [0], "transition_levels": [], "formation_energy_with_fermi_level_at_valence_band_top_eV": {"0": 0.07}, "formation_energy_with_fermi_level_in_mid_gap_eV": 0.07, "growth_for_these_energies": {"favours_the_defect": "most", "chemical_potentials_from_elements_at_0_K_eV": {"Te": -0.32, "Se": -0.98}, "in_equilibrium_with": ["the phases into which the crystal would decompose, in its place", "solid CuAlSe₂ from the Materials Project", "solid CuAlTe₂ from the Materials Project"]}}, "structure": {"cell": {"a": 12.59, "b": 5.707, "c": 5.71, "beta": 116.33}, "sites": [["Cu", "4c", 0.1308, 0, 0.8678], ["Al", "4c", 0.1294, 0.5241, 0.3908], ["Te", "2a", 0, 0.2559, 0], ["Se", "2b", 0, 0.7636, 0.5], ["Se", "4c", 0.25, 0.2647, 0.746]], "relaxed_in": "r²SCAN", "starting_structure": "a calculated one from the Open Quantum Materials Database"}, "ground_state": {"method": "r²SCAN", "program": "our DFT code", "energy_above_hull_meV_per_atom": 16, "magnetic_order": "none"}, "notes_on_the_results": {"notes": ["Charges from +2 to −2 were calculated, in a supercell of 48 atoms whose images lie 10.7 Å apart. There, at one mean-value k-point, away from Γ, VASP relaxed 16 defect structures with PBEsol, and then, with r²SCAN, the best at each charge that the defect held. A relaxation stops, often at its first step in the second functional, once it is predicted to gain under 4 meV more in the first or 8 meV in the second, and that gain is counted. One that runs out of steps may have up to 50 meV left. The size correction (after Kumagai and Oba) uses a static permittivity of 9.1 to 9.6 by axis. Of two sites it is on the one that is lowest at a charge of 0, by 0.09 eV in PBEsol. Its other charges were started only there, and on another site its levels may differ.", "Aligned by the mean electrostatic potential, HSE06's valence-band top lies 0.64 eV below r²SCAN's, and its conduction-band bottom 0.06 eV above r²SCAN's, whose gap is 1.38 eV with the supercell's settings. These values leave out spin–orbit coupling, which narrows the ground state's gap by 0.04 eV. Unless it is said below, a deep level stays put while those edges move, so its depth changes by that edge's shift.", "The defect is neutral at every Fermi level, with no level in the gap.", "At a charge of 0, it has 2 Cu at 2.56 Å and 2 Al at 2.59 Å, where Se had 2 Al at 2.42 Å and 2 Cu at 2.44 Å.", "These energies put the crystal 16 meV per atom above its competing phases of other formulas, which is within the functional's error, so it is taken as level with them, which narrows the chemical potentials' range or fixes them."]}, "run_times": {"this_property": ["Our DFT code, r²SCAN single point (8 atoms, 48 k-points): 7 s on 4 vCPUs (Intel Xeon 6975P-C).", "Our DFT code, HSE06 single point with band energies (8 atoms, 75 k-points, bands at 2 k-points): 97 s on 16 vCPUs (AMD EPYC).", "Our DFT code, r²SCAN single point with band energies (8 atoms, 5×5×5 k-mesh, bands at 4 k-points): 20 s on 4 vCPUs (AMD EPYC).", "Our DFT code, r²SCAN DFPT Γ-point phonons, permittivity and Born charges with their ground state (8 atoms, 128 k-points, further k-points of its own for the field's response): 79 s on 16 vCPUs (AMD EPYC).", "pydefect, finite-size charge corrections, 12 runs: 2 to 3 s each on 4 vCPUs (AMD EPYC), summing to 26 s.", "Its runs, timed or not, include those on the perfect crystal, and any on an element, but not those behind its hull of competing phases."]}}